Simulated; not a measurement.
{"formula": "LiBaP", "space_group": "P6_3/mmc", "property": "relaxed structure and formation energy", "method": {"name": "r²SCAN+rVV10", "program": "dft", "known_error": "On compounds with a large volume per atom in our tests, it missed measured formation enthalpies by 0.06 eV per atom and volumes by 1.7% on average. Its competing phases and elements may have used one too. Put on one zero, their energies agreed within 0.13 meV per atom in nine of ten, but about one magnetic run in fifty ended in another state."}, "notes": ["A learned potential took the relaxation's first steps, and DFT finished it. No distortion of lower symmetry was looked for, except any that an order of spins or orbitals brings, so the crystal may be unstable against one.", "The hull is built from a list of measured and predicted phases of these elements, in the same method. Most of those were relaxed by a learned potential and then loosely by DFT, which in a few left the potential's cell as it was.", "The formation energy is relative to bcc Li, bcc Ba and black P (measured enthalpies usually start from red P or else from white P, which lies higher).", "The gap in r²SCAN+rVV10 is typically 20 to 30% too narrow, by our tests."], "values": {"formation_energy_eV_per_atom": -1.116, "energy_above_hull_meV_per_atom": 0, "cohesive_energy_eV_per_atom": 3.58, "band_gap_eV": 1.32, "gap_is_direct": false, "least_direct_gap_eV": 1.34, "density_g_per_cm3": 3.82, "volume_Å3_per_atom": 25.37, "magnetic_order": "none", "dimensions_of_bonding": 3, "is_polar": false, "nearest_neighbours_Å": {"Li–P": 2.6, "Li–Ba": 3.38}, "neighbours": {"Li": "3 P at 2.60 Å and 6 Ba at 3.38 Å [LiP₃ trigonal plane]", "Ba": "6 Li at 3.38 Å and 6 P at 3.38 Å [BaP₆ octahedron, angles 83 to 97°]", "P": "3 Li at 2.60 Å and 6 Ba at 3.38 Å"}, "lowest_mixture_of_other_formulas": [{"formula": "Li4BaP2", "space_group": "R-3m", "share_of_atoms": 0.583, "formation_energy_eV_per_atom": -0.944, "structure_is_by_analogy": true}, {"formula": "Ba3P2", "space_group": "I-42d", "share_of_atoms": 0.417, "formation_energy_eV_per_atom": -1.259, "structure_is_from": "the Materials Project"}], "energy_above_that_mixture_meV_per_atom": -41}, "structure": {"cell": {"a": 4.501, "c": 8.673}, "sites": [["Li", "2c", "1/3", "2/3", 0.25], ["Ba", "2a", 0, 0, 0], ["P", "2d", "1/3", "2/3", 0.75]], "relaxed_in": "r²SCAN+rVV10", "before_relaxation": {"source": "a calculated one from the Materials Project", "space_group": "P6_3/mmc", "cell": {"a": 4.524, "c": 8.752}, "sites": [["Li", "2c", "1/3", "2/3", 0.25], ["Ba", "2a", 0, 0, 0], ["P", "2d", "1/3", "2/3", 0.75]]}}, "notes_on_the_results": {"notes": ["Through its 3 P, Li shares edges with 6 Ba, and corners with 6 Li (Li–P–Li 120°) and 6 Ba. Through its 6 P, Ba shares faces with 2 Ba, edges with 6 Li and 6 Ba, and corners with 6 Li and 12 Ba (Ba–P–Ba 135°).", "Another structure of this formula, one built by analogy with a form of LiCaP, in space group Pnma, lies 11 meV per atom above the crystal.", "The relaxed crystal is itself among the listed phases, one from the Materials Project, and the Materials Project or the COD lists a sample in its space group.", "No moments survive from a start with parallel spins.", "The band gap is indirect, from Γ to M. The least direct gap lies at Γ."]}, "run_times": {"relaxation_and_ground_state": ["r²SCAN+rVV10 single point, 2 runs (6 atoms): 6 s (75 k-points, spin-polarised) and 6 s (320 k-points) on 4 vCPUs (AMD EPYC).", "r²SCAN+rVV10 relaxation (6 atoms, 75 k-points, 4 steps): 7 s on 4 vCPUs (AMD EPYC).", "r²SCAN+rVV10 single point with band energies, 2 runs (6 atoms, 75 k-points): 5 s (bands at 18 k-points) and 6 s (bands at 56 k-points) on 4 vCPUs (AMD EPYC).", "Together these used 2.0 vCPU-minutes."]}}